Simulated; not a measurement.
{"formula": "TaNi2Te3", "space_group": "P2_1/m", "property": "relaxed structure and formation energy", "method": {"name": "r²SCAN+rVV10", "program": "dft", "known_error": "On layered crystals in our tests, it missed measured formation enthalpies by 0.08 eV per atom and volumes by 1.9% on average. Its competing phases and elements may have used any of our builds. Put on one zero, their energies agreed within 0.13 meV per atom in nine of ten, but about one magnetic run in fifty ended in another state."}, "notes": ["A learned potential took the relaxation's first steps, and DFT finished it. No distortion of lower symmetry was looked for, except any that an order of spins or orbitals brings, so the crystal may be unstable against one.", "The values with spin–orbit coupling rest on a further run, with no atom moved. All the others leave it out.", "The hull is built from a list of measured and predicted phases of these elements, in the same method. Most of those were relaxed by a learned potential and then loosely by DFT, which in a few left the potential's cell as it was.", "In our tests the cohesive energies of 22 transition metals missed by 0.4 eV per atom on average, and a compound carries its elements' errors in proportion.", "The states at the Fermi level are averaged over about 0.1 eV.", "A label such as Ni1 counts that element's sites, in the structure's order.", "The formation energy is relative to ferromagnetic fcc Ni, bcc Ta and trigonal Te.", "Our list of phases has no other structure of this formula, so none was compared."], "values": {"formation_energy_eV_per_atom": -0.38, "energy_above_hull_meV_per_atom": 2, "cohesive_energy_eV_per_atom": 4.66, "band_gap_eV": 0.0, "states_at_fermi_level_per_eV_per_atom": 0.38, "unenhanced_sommerfeld_coefficient_mJ_per_K2_per_mol_of_atoms": 0.88, "density_g_per_cm3": 8.28, "volume_Å3_per_atom": 22.78, "magnetic_order": "none", "formation_energy_with_spin_orbit_eV_per_atom": -0.374, "band_gap_with_spin_orbit_eV": 0.0, "states_at_fermi_level_with_spin_orbit_per_eV_per_atom": 0.38, "dimensions_of_bonding": 2, "is_polar": false, "nearest_neighbours_Å": {"Ni–Ni": 2.49, "Ni–Te": 2.51, "Ni–Ta": 2.62}, "neighbours": {"Ni1": "2 Ni at 2.49 Å, 4 Te (2 at 2.53, 1 at 2.57 and 1 at 2.70 Å) and 3 Ta (1 at 2.62 and 2 at 2.68 Å)", "Ni2": "4 Te (2 at 2.51, 1 at 2.54 and 1 at 2.55 Å), 2 Ni at 2.71 Å and 2 Ta at 2.86 Å [NiTe₄ tetrahedron, angles 91 to 121°]", "Ta": "5 Ni (1 at 2.62, 2 at 2.68 and 2 at 2.86 Å) and 5 Te (1 at 2.71, 2 at 2.78 and 2 at 2.89 Å) [1 more Te at 3.63 Å]", "Te1": "3 Ni (2 at 2.51 and 1 at 2.55 Å) and 1 Ta at 2.71 Å", "Te2": "3 Ni (2 at 2.53 and 1 at 2.70 Å) and 2 Ta at 2.89 Å", "Te3": "2 Ni at 2.54 and 2.57 Å and 2 Ta at 2.78 Å"}, "shortest_distances_of_other_pairs_Å": {"Ta–Ta": 3.7}, "lowest_mixture_of_other_formulas": [{"formula": "Ta2Ni3Te5", "space_group": "Pnma", "share_of_atoms": 0.802, "formation_energy_eV_per_atom": -0.415, "structure_is_from": "the Materials Project"}, {"formula": "Ni3Te4", "space_group": "Fd-3m", "share_of_atoms": 0.173, "formation_energy_eV_per_atom": -0.23, "structure_is_by_analogy": true}, {"formula": "TaNi3", "space_group": "I4/mmm", "share_of_atoms": 0.025, "formation_energy_eV_per_atom": -0.346, "structure_is_from": "the Materials Project"}], "energy_above_that_mixture_meV_per_atom": 2}, "structure": {"cell": {"a": 7.618, "b": 3.699, "c": 10.232, "beta": 108.59}, "sites": [["Ni", "2e", 0.0393, 0.25, 0.4325], ["Ni", "2e", 0.5965, 0.25, 0.0918], ["Ta", "2e", 0.2092, 0.25, 0.6995], ["Te", "2e", 0.5779, 0.25, 0.8385], ["Te", "2e", 0.7222, 0.25, 0.4964], ["Te", "2e", 0.948, 0.25, 0.1682]], "relaxed_in": "r²SCAN+rVV10", "before_relaxation": {"source": "a calculated one from the Materials Project", "space_group": "P2_1/m", "cell": {"a": 7.821, "b": 3.723, "c": 10.431, "beta": 109.94}, "sites": [["Ni", "2e", 0.0373, 0.25, 0.4342], ["Ni", "2e", 0.5958, 0.25, 0.0919], ["Ta", "2e", 0.2089, 0.25, 0.6988], ["Te", "2e", 0.5719, 0.25, 0.8406], ["Te", "2e", 0.7279, 0.25, 0.4943], ["Te", "2e", 0.9422, 0.25, 0.1725]]}}, "notes_on_the_results": {"notes": ["Through its 4 Te, Ni1 shares edges with 2 Ni and 3 Ta, and corners with 3 Ni (Ni–Te–Ni 94 to 103°) and 2 Ta. Through its 4 Te, Ni2 shares edges with 2 Ni and 2 Ta, and corners with 3 Ni (Ni–Te–Ni 95 to 103°) and 1 Ta. Through its 5 Te, Ta shares edges with 5 Ni and 2 Ta, and corners with 3 Ni.", "The strongest bonds, judged by their lengths, form layers, and the shortest contact between those is Te–Te at 3.88 Å.", "The relaxed crystal is itself among the listed phases, one from the Materials Project, and the Materials Project or the COD lists a sample in its space group.", "No lower state came from starting with parallel or opposed spins."]}, "run_times": {"relaxation_and_ground_state": ["r²SCAN+rVV10 single point, 18 runs: from 11 s (12 atoms, 120 k-points, light settings) to 2.2 min (24 atoms, 60 k-points, spin-polarised, light settings) on 4 vCPUs, summing to 19 min.", "r²SCAN+rVV10 relaxation (12 atoms, 140 k-points, 7 steps): 17 s on 16 vCPUs (AMD EPYC).", "r²SCAN+rVV10 relaxation (12 atoms, 320 k-points, 5 steps): 4 s on one H100 GPU.", "r²SCAN+rVV10 single point with band energies (12 atoms, 160 k-points, bands at 252 k-points): 13 s on 16 vCPUs (AMD EPYC).", "r²SCAN+rVV10 single point with density of states (12 atoms, 70 k-points, 560-point k-mesh for the density of states): 18 s on 16 vCPUs (Intel Xeon).", "r²SCAN+rVV10+SOC single point with density of states (12 atoms, 70 k-points, 560-point k-mesh for the density of states): 4 s on one H100 GPU.", "Together these used 90 vCPU-minutes and 8 s of an H100."]}}